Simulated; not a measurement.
{"formula": "Rb6InAs3", "space_group": "P2_1/m", "property": "electric field gradients and quadrupole couplings", "method": {"name": "r²SCAN+rVV10", "program": "dft", "known_error": "In our tests on 74 crystals, 83 quadrupole couplings of various elements lay typically 10% from the measured ones, and within 25% four times in five, though small ones can be far off."}, "notes": ["The gradients are for atoms at rest. Vzz is the tensor's principal value of largest size. A coupling is the size of eQVzz/h, for the isotope's tabulated quadrupole moment Q (Stone, IAEA, INDC(NDS)-0833, 2021). A site's number counts its element's sites in the structure's order.", "Spin–orbit coupling is left out, which can move the gradients at and beside In. In our tests it moved some heavy elements' by next to nothing, and Bi's in Bi₂Se₃ by over half."], "caution": "Some of these results are doubtful; see the notes after them.", "structure": {"cell": {"a": 10.17, "b": 6.011, "c": 11.815, "beta": 100.96}, "sites": [["Rb", "2e", 0.0325, 0.25, 0.0721], ["Rb", "2e", 0.0573, 0.25, 0.4631], ["Rb", "2e", 0.3679, 0.25, 0.9832], ["Rb", "2e", 0.3851, 0.25, 0.3288], ["Rb", "2e", 0.41, 0.25, 0.6348], ["Rb", "2e", 0.7507, 0.25, 0.2184], ["In", "2e", 0.8259, 0.25, 0.7217], ["As", "2e", 0.0832, 0.25, 0.7759], ["As", "2e", 0.6749, 0.25, 0.8802], ["As", "2e", 0.7096, 0.25, 0.5059]], "relaxed_in": "r²SCAN+rVV10", "starting_structure": "a calculated one from the Open Quantum Materials Database"}, "values": {"sites": {"Rb1": {"Vzz_1e21_V_per_m2": -2.12, "asymmetry": 0.64, "isotope": "87Rb", "quadrupole_coupling_size_MHz": 6.83, "highest_NQR_line_MHz": 3.64}, "Rb2": {"Vzz_1e21_V_per_m2": 1.13, "asymmetry": 0.16, "isotope": "87Rb", "quadrupole_coupling_size_MHz": 3.66, "highest_NQR_line_MHz": 1.84}, "Rb3": {"Vzz_1e21_V_per_m2": 2.09, "asymmetry": 0.24, "isotope": "87Rb", "quadrupole_coupling_size_MHz": 6.73, "highest_NQR_line_MHz": 3.4}, "Rb4": {"Vzz_1e21_V_per_m2": 5.37, "asymmetry": 0.53, "isotope": "87Rb", "quadrupole_coupling_size_MHz": 17.3, "highest_NQR_line_MHz": 9.06}, "Rb5": {"Vzz_1e21_V_per_m2": -2.93, "asymmetry": 0.21, "isotope": "87Rb", "quadrupole_coupling_size_MHz": 9.47, "highest_NQR_line_MHz": 4.77}, "Rb6": {"Vzz_1e21_V_per_m2": 6.71, "asymmetry": 0.16, "isotope": "87Rb", "quadrupole_coupling_size_MHz": 21.7, "highest_NQR_line_MHz": 10.9}, "In": {"Vzz_1e21_V_per_m2": 23.8, "asymmetry": 0.16, "isotope": "115In", "quadrupole_coupling_size_MHz": 444, "highest_NQR_line_MHz": 73.8}, "As1": {"Vzz_1e21_V_per_m2": -13.0, "asymmetry": 0.94, "Vzz_axis": "along c", "isotope": "75As", "quadrupole_coupling_size_MHz": 97.6, "highest_NQR_line_MHz": 55.6}, "As2": {"Vzz_1e21_V_per_m2": 11.8, "asymmetry": 0.71, "Vzz_axis": "towards a neighbouring In", "isotope": "75As", "quadrupole_coupling_size_MHz": 88.4, "highest_NQR_line_MHz": 47.7}, "As3": {"Vzz_1e21_V_per_m2": 13.8, "asymmetry": 0.85, "Vzz_axis": "towards a neighbouring In", "isotope": "75As", "quadrupole_coupling_size_MHz": 104, "highest_NQR_line_MHz": 57.6}}}, "ground_state": {"method": "r²SCAN+rVV10", "program": "dft", "energy_above_hull_meV_per_atom": 0, "magnetic_order": "none"}, "notes_on_the_results": {"notes": ["By Löwdin's projections, As1's p orbital along the axis of Vzz holds 1.68 electrons, and the two across it 1.40 each on average; As2's p orbital along the axis of Vzz holds 1.28 electrons, and the two across it 1.60 each on average; As3's p orbital along the axis of Vzz holds 1.28 electrons, and the two across it 1.63 each on average. These counts move charge from anions to cations, so they compare only between sites with like neighbours, and to about 0.03 electron. In our tests such counts followed large changes of a gradient, but not always those of about 10%.", "Where the asymmetry is near 1, Vzz's sign and axis say little.", "The remaining notes are on the crystal's structure and ground state.", "At its size, the gap in r²SCAN+rVV10 is typically 20 to 40% too narrow, by our tests, and can be under half the real one."]}, "run_times": {"this_property": ["r²SCAN+rVV10 single point with electric field gradients (20 atoms, 60 k-points): 19 s on 16 vCPUs (Intel Xeon).", "r²SCAN+rVV10 single point (20 atoms, 60 k-points): 30 s on 16 vCPUs (Intel Xeon).", "Together these used 13 vCPU-minutes."]}}